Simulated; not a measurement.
{"formula": "C6H6ClNO2", "space_group": "P2_1/m", "property": "orbital make-up of the electronic states", "method": {"name": "r²SCAN+rVV10, with Löwdin's projections of the states", "program": "our DFT code", "known_error": "In our tests on 61 crystals, our DFT code and VASP agreed within 0.05 eV on a centre and 1 point on a share nine times in ten, but another choice of orbitals often changes a share by 10 to 60% of itself, and typically moves a centre by 0.1 eV, or by 0.3 for an early metal's d and 0.7 for a metal's p."}, "notes": ["Our DFT code projects the states on free atoms' orbitals, made orthogonal by Löwdin's method, and our own script averages over energy, so counts and shares are approximate.", "A shell's centre is the mean energy of the middle 80% of its filled states, over all its element's atoms, and its marks are the means around their 10% and 90% points. Its count includes its share of the bonds, so a formally empty shell has one too.", "Energies are from the valence-band top, and states are counted down to −12 eV. A shell may have gaps between its marks, so its centre is a mean and needn't be a level. Weight in a distant band can pull a mark far out, and the centre too.", "The shares of the highest filled and the lowest empty state are means over any states that are degenerate with them. Those within 0.3 eV can differ, since a flatter band nearby can outweigh that state.", "The rest of the states lies in shells that aren't named, such as most elements' outer s, or in no orbital, as between the atoms.", "The remaining notes are on the crystal's structure and ground state.", "In a crystal of molecules, the gap in r²SCAN+rVV10 was typically 35 to 45% narrower than by G₀W₀ in our tests."], "caution": "Some of these results are doubtful; see the notes after them.", "structure": {"cell": {"a": 7.116, "b": 6.402, "c": 7.456, "beta": 99.59}, "sites": [["C", "2e", 0.0273, 0.25, 0.2631], ["C", "2e", 0.6359, 0.25, 0.2161], ["C", "2e", 0.6415, 0.25, 0.552], ["C", "2e", 0.7387, 0.25, 0.3907], ["C", "2e", 0.9181, 0.25, 0.0917], ["C", "2e", 0.9373, 0.25, 0.4145], ["H", "2e", 0.1809, 0.25, 0.277], ["H", "2e", 0.3987, 0.25, 0.6308], ["H", "2e", 0.4822, 0.25, 0.183], ["H", "2e", 0.6495, 0.25, 0.9455], ["H", "2e", 0.9777, 0.25, 0.9671], ["H", "2e", 1.0186, 0.25, 0.5517], ["O", "2e", 0.4538, 0.25, 0.5121], ["O", "2e", 0.7314, 0.25, 0.7063], ["N", "2e", 0.7279, 0.25, 0.0746], ["Cl", "2e", 0.2933, 0.25, 0.8457]], "relaxed_in": "r²SCAN+rVV10", "starting_structure": "a measured one from the Crystallography Open Database"}, "values": {"filled_shells": {"C 2p": {"electrons_per_atom": 2.5, "centre_eV": -5.21, "lower_mark_eV": -9.5, "upper_mark_eV": -1.7}, "H 1s": {"electrons_per_atom": 0.6, "centre_eV": -6.33, "lower_mark_eV": -10.4, "upper_mark_eV": -3.6}, "O 2p": {"electrons_per_atom": 4.6, "centre_eV": -3.89, "lower_mark_eV": -8.0, "upper_mark_eV": -1.1}, "N 2p": {"electrons_per_atom": 3.2, "centre_eV": -6.41, "lower_mark_eV": -10.5, "upper_mark_eV": -2.5}, "Cl 3p": {"electrons_per_atom": 5.7, "centre_eV": -0.42, "lower_mark_eV": -1.1, "upper_mark_eV": -0.1}}, "shares_within_0.3_eV_of_the_valence_band_top_percent": {"Cl 3p": 92, "C 2p": 4, "N 2p": 2, "O 2p": 1, "the rest": 1}, "shares_within_0.3_eV_of_the_conduction_band_bottom_percent": {"C 2p": 75, "N 2p": 13, "O 2p": 8, "the rest": 4}, "shares_of_the_highest_filled_state_percent": {"Cl 3p": 91, "C 2p": 5, "N 2p": 2, "O 2p": 1, "the rest": 1}, "shares_of_the_lowest_empty_state_percent": {"C 2p": 74, "N 2p": 15, "O 2p": 7, "the rest": 3}}, "ground_state": {"method": "r²SCAN+rVV10", "program": "our DFT code", "energy_above_hull_meV_per_atom": 196, "magnetic_order": "none"}, "notes_on_the_results": {"notes": ["What a shell has below the lowest energy that is counted, as in the 2s bands of N, O and F, is left out, so its count can be short. That limit may run through a band here, so the marks and centres of H 1s and N 2p may depend on it.", "The remaining notes are on the crystal's structure and ground state.", "Its volume ends 5% smaller than in the measured structure from which it began. The calculation leaves out thermal and zero-point expansion."]}, "run_times": {"this_property": ["Our DFT code, r²SCAN+rVV10 single point with density of states (32 atoms, 4×4×4 k-mesh, 576-point k-mesh for the density of states): 53 s on 16 vCPUs (Intel Xeon)."]}}